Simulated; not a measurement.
{"formula": "ThSi", "space_group": "Pnma", "property": "relaxed structure and ground state", "method": {"name": "PBE", "program": "VASP 6.6.1", "in_general": "The crystal is relaxed with density functional theory in VASP, a plane-wave PAW code, using PBE, a GGA functional, with spin. DFT starts from a learned potential's guess (PET-MAD or PET-OMat) where that lies near the starting structure, and from the starting structure too where the guess goes far. A few collinear magnetic orders are tried wherever a moment survives, and the relaxation keeps the starting symmetry unless such an order lowers it. All this is at 0 K, for perfectly ordered crystals, without zero-point energy, spin–orbit coupling, a Hubbard U or long-range dispersion forces. VASP gives the energies, forces and stresses, and our own optimiser moves the atoms and the cell, with the stress corrected for the finite cutoff."}, "notes": ["Thorium has no stable isotope, so this crystal is radioactive."], "structure": {"cell": {"a": 7.967, "b": 4.136, "c": 5.897}, "sites": [["Th", "4c", 0.1805, 0.25, 0.1238], ["Si", "4c", 0.0379, 0.25, 0.6275]], "relaxed_in": "PBE", "starting_structure": "a measured one from the Crystallography Open Database", "before_relaxation": {"space_group": "Pnma", "cell": {"a": 7.88, "b": 4.15, "c": 5.89}, "sites": [["Th", "4c", 0.18, 0.25, 0.13], ["Si", "4c", 0.03, 0.25, 0.61]]}}, "values": {"volume_Å3_per_atom": 24.28, "density_g_per_cm3": 8.89, "formation_energy_eV_per_atom": -0.704, "band_gap_eV": 0.0, "magnetic_order": "none"}, "measured": ["Measured at an unlisted temperature: a = 7.880 Å, b = 4.150 Å and c = 5.890 Å (Jacobson et al., Journal of the American Chemical Society 78, 4850, 1956; COD 4124657). The relaxed volume is 0.9% larger. In the measured cell, the relaxed fractional coordinates put every atom within 0.12 Å of its measured place. One Si atom's 2 nearest Si in the measured crystal lie at a mean of 2.49 Å, and in the relaxed one the same atoms lie at a mean of 2.63 Å. Either the calculation or the measurement may be at fault, since published coordinates are often much less sure than the cell."], "notes_on_the_results": {"notes": ["Relaxed ThSi: space group Pnma, 8 atoms in the primitive cell, 24.28 Å³ per atom, 8.89 g/cm³", "Neighbours: Th has 7 Si at 3.05 to 3.21 Å and 6 Th (4 at 3.77 and 2 at 3.83 Å). Si has 2 Si at 2.63 Å (104° apart) and 7 Th at 3.05 to 3.21 Å.", "Formation energy: −0.704 eV per atom, from fcc Th (space group Fm-3m) and Si (space group Fd-3m).", "Magnetism: no moments. No lower state came from starting with parallel spins.", "Band gap (PBE): none, so it is a metal. The density of states at the Fermi level, averaged over about 0.1 eV, is 0.64 per eV per atom."]}, "run_times": {"this_calculation": ["VASP, PBE single point, 4 runs (8 atoms): from 23 s (120 k-points, light settings) to 42 s (240 k-points) on 16 vCPUs, summing to 2.1 min.", "The learned potential PET-OMat, finite-difference Hessian to precondition DFT's relaxation (8 atoms): 9 s on 4 vCPUs (Intel Xeon).", "VASP, PBE relaxation (8 atoms, 108 k-points, 4 steps): 60 s on 16 vCPUs (AMD EPYC).", "VASP, PBE single point with band energies (8 atoms, 240 k-points, bands at 135 k-points): 96 s on 16 vCPUs (Intel Xeon).", "Together these used 76 vCPU-minutes."]}}